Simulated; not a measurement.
{"material": "amorphous Ge₂₅Se₆₃Te₁₂", "family": "infrared chalcogenide glasses", "design": {"base": "Se", "second": "Te", "second_percent": 12, "third": "Ge", "third_percent": 25, "fourth": null, "fourth_percent": 0}, "nominal_atomic_percent": {"Ge": 25.0, "Se": 63.0, "Te": 12.0}, "method": "One cell of this glass, which learned potentials quenched from the melt and DFT then relaxed. One cell's values scatter about the glass's. The melts were cooled under a load, which was chosen to bring six trial glasses near their measured densities. So fast a quench leaves more disorder than a real glass has, and the composition may really crystallise or unmix. VASP then calculated the cells in r²SCAN+rVV10 at one k-point, without spin. A cell counts as relaxed if no force is over 0.15 eV/Å. A learned potential proposes how the ions follow a strain or a field, and directions in which it slides are pinned. That can leave one cell's modulus a fifth too high. The moduli are Voigt's averages, an upper bound. Neighbours are counted within 0.4 Å of the sum of their covalent radii but not across four-membered rings, and their means are over the atoms. The mean bond length averages each kind of bond's median. The formation energy is from the elements' crystals and molecules, whose runs had their own cutoff and k-meshes, with no correction. The electrons' responses are plain r²SCAN's. The spectrum is of independent electrons on a finer mesh, with the empty bands raised by HSE06's shift. Tauc's line is fitted where α is 100,000 to 400,000 per cm. The index is at 1550 nm, from that spectrum alone. The index leaves out the defects' absorption, below the Tauc gap or under 0.25 eV in r²SCAN. A nearly gapless cell's index can be a fifth from the others'.", "check_against_measurements": {"summary": "Against measurements on chalcogenide films and glasses, this method's mean error, and its root-mean-square error in a change, were: density 3% low and 4% (32 cases, and 1 with no value); Young's modulus 14% low and 20% (32 cases); index 7% high and 11% (18 cases); dielectric constant κ 4% high and 24% (8 cases, and 2 with no value); Tauc gap 22% low and 29% (27 cases). Over amorphous materials of all sorts, they were 1% high and 2% for 50 bond lengths, and 1% high and 13% for 53 coordination numbers. Between like materials the Tauc gap did no better than predicting no change. There were too few cases to judge dielectric constant κ. No formation energy or thermal conductivity was compared.", "properties": {"density": {"bar": "met", "least_change_taken_as_resolved": "10%"}, "Young's modulus": {"bar": "missed, with an error in a change of 20%, against a bar of 13% and 44% for predicting no change", "least_change_taken_as_resolved": "22%"}, "refractive index": {"bar": "missed, with an error in a change of 11%, against a bar of 3.5% and 22% for predicting no change", "least_change_taken_as_resolved": "13%"}, "mean bond length": {"bar": "missed, with an error in a change of 2.7% among films, against a bar of 2% and 22% for predicting no change", "least_change_taken_as_resolved": "4%"}, "mean coordination number": {"bar": "missed, with an error in a change of 13% (15% among films), against a bar of 10% and 69% for predicting no change", "least_change_taken_as_resolved": "17%"}}, "failed": {"Tauc gap, between like materials": "an error in a change of 29%, against a bar of 9% and 24% for predicting no change"}}, "atoms_in_the_cell": {"Ge": 25, "Se": 63, "Te": 12}, "density_g_per_cm3": 4.186, "youngs_modulus_gpa": 13.756, "mean_coordination": 2.5, "mean_bond_length_angstrom": 2.414, "formation_energy_ev_per_atom": -0.141, "static_dielectric_constant": 7.534, "refractive_index": 2.464, "tauc_gap_ev": 1.707, "bulk_modulus_gpa": 10.356, "shear_modulus_gpa": 5.379, "electronic_dielectric_constant": 5.923, "hse06_gap_between_levels_at_gamma_ev": 1.753, "failures": [], "structure_from_the_learned_potential": {"cubic_cell_side_angstrom": 14.883, "positions_angstrom": {"Ge": [[11.108, 11.07, 4.505], [6.243, 5.847, 10.024], [6.098, 0.672, 0.994], [14.03, 6.162, 9.319], [5.057, 6.479, 13.443], [0.61, 0.058, 6.094], [1.593, 12.384, 12.27], [9.997, 9.216, 1.752], [2.954, 1.78, 7.021], [8.795, 10.18, 7.134], [6.367, 11.042, 8.849], [4.515, 4.822, 7.75], [10.29, 0.144, 9.398], [10.962, 10.148, 13.24], [5.588, 12.819, 3.154], [3.854, 11.949, 10.312], [2.708, 7.159, 0.289], [9.286, 4.89, 5.682], [10.227, 13.388, 12.056], [7.985, 2.51, 14.347], [9.127, 6.885, 7.976], [7.078, 9.881, 1.79], [13.271, 13.101, 14.071], [5.234, 0.582, 4.422], [13.105, 13.195, 5.324]], "Se": [[1.925, 11.262, 14.328], [8.203, 4.743, 0.261], [14.488, 13.644, 12.114], [10.428, 8.219, 14.518], [8.153, 7.912, 2.512], [11.631, 13.189, 10.148], [11.578, 9.501, 11.055], [5.523, 13.248, 0.812], [6.977, 7.877, 13.642], [13.9, 4.838, 7.355], [13.202, 0.229, 6.706], [7.687, 6.593, 6.087], [4.319, 5.438, 0.558], [10.29, 1.516, 5.895], [2.693, 3.518, 8.565], [8.591, 14.855, 11.133], [1.726, 10.906, 10.414], [8.458, 2.753, 5.049], [5.271, 1.727, 6.483], [9.352, 14.649, 7.228], [0.497, 6.363, 0.647], [11.533, 13.226, 3.566], [5.615, 10.526, 3.551], [4.855, 1.982, 2.543], [14.187, 8.504, 8.761], [12.476, 11.199, 6.439], [11.87, 9.247, 3.188], [12.813, 10.812, 14.523], [14.708, 8.302, 6.461], [11.245, 14.337, 13.994], [5.504, 4.718, 11.968], [4.702, 12.599, 8.203], [3.141, 8.951, 1.77], [6.579, 9.331, 7.227], [5.778, 1.78, 13.812], [8.439, 0.936, 1.192], [4.426, 5.029, 5.337], [10.759, 5.711, 4.001], [1.573, 1.981, 5.082], [12.196, 5.896, 10.82], [7.244, 14.208, 4.167], [5.548, 10.413, 10.968], [13.047, 7.84, 11.819], [1.196, 5.994, 10.53], [8.963, 11.347, 1.556], [1.995, 14.731, 7.997], [8.616, 11.778, 8.89], [11.5, 2.207, 9.437], [5.93, 9.757, 14.564], [10.332, 4.852, 7.807], [4.01, 7.388, 5.263], [6.574, 3.976, 8.595], [9.485, 2.642, 12.492], [0.228, 2.231, 11.107], [3.462, 13.772, 11.769], [3.728, 13.645, 4.355], [10.594, 8.686, 7.49], [4.439, 6.902, 8.862], [3.14, 7.828, 12.955], [8.815, 11.027, 4.947], [13.279, 3.084, 0.247], [9.054, 11.462, 12.752], [0.502, 13.056, 4.673]], "Te": [[2.052, 13.47, 0.696], [0.78, 4.332, 12.411], [0.804, 2.421, 0.859], [14.315, 13.754, 1.454], [12.625, 1.985, 11.722], [2.006, 7.828, 3.751], [8.289, 7.358, 10.38], [10.365, 4.749, 13.737], [11.749, 2.143, 2.076], [1.099, 6.09, 6.572], [1.225, 4.667, 2.399], [12.367, 3.759, 4.185]]}}, "structure_relaxed_by_dft": {"cubic_cell_side_angstrom": 14.89, "positions_angstrom": {"Ge": [[11.013, 11.157, 4.424], [6.213, 5.934, 10.093], [6.267, 0.866, 1.099], [14.163, 5.886, 9.147], [4.796, 6.513, 13.611], [0.649, 14.85, 6.363], [1.636, 12.517, 12.368], [9.831, 9.329, 1.613], [3.032, 1.744, 7.247], [8.774, 10.3, 7.088], [6.388, 11.201, 8.834], [4.594, 4.811, 7.771], [10.429, 0.229, 9.423], [11.053, 10.093, 13.093], [5.53, 12.97, 3.144], [3.861, 12.097, 10.337], [2.476, 6.91, 0.738], [9.255, 4.965, 5.585], [10.405, 13.445, 12.088], [8.16, 2.688, 14.418], [9.137, 6.926, 7.958], [6.858, 9.972, 1.747], [13.342, 13.063, 14.252], [5.29, 0.719, 4.5], [13.09, 13.176, 5.47]], "Se": [[1.999, 11.152, 14.269], [8.309, 4.975, 0.157], [14.689, 13.995, 12.53], [10.289, 8.26, 14.42], [7.994, 8.007, 2.402], [11.84, 13.348, 10.194], [11.591, 9.353, 10.92], [5.615, 13.469, 0.815], [6.627, 8.038, 13.601], [14.106, 4.108, 7.567], [13.232, 0.173, 6.898], [7.642, 6.642, 6.127], [4.339, 5.428, 0.797], [10.444, 1.639, 5.911], [2.777, 3.563, 8.684], [8.759, 0.022, 11.194], [1.679, 11.156, 10.401], [8.517, 2.738, 5.114], [5.341, 1.668, 6.661], [9.575, 14.718, 7.206], [0.402, 5.911, 1.326], [11.539, 13.374, 3.676], [5.382, 10.672, 3.487], [5.094, 2.23, 2.683], [14.148, 8.029, 8.036], [12.349, 11.13, 6.391], [11.759, 9.424, 2.979], [13.003, 10.707, 14.276], [13.741, 7.288, 5.84], [11.311, 14.281, 14.144], [5.341, 4.852, 12.024], [4.719, 12.776, 8.232], [2.704, 8.855, 2.081], [6.561, 9.468, 7.225], [5.925, 2.0, 13.939], [8.606, 1.14, 1.31], [4.493, 4.867, 5.352], [10.433, 5.733, 3.662], [1.658, 1.828, 5.284], [12.377, 5.785, 10.759], [7.216, 14.222, 4.291], [5.548, 10.523, 10.939], [13.183, 7.784, 11.677], [1.32, 6.102, 10.313], [8.734, 11.437, 1.429], [1.976, 14.779, 8.315], [8.647, 11.943, 8.812], [11.472, 2.359, 9.437], [5.558, 9.841, 14.632], [10.542, 5.054, 7.576], [4.526, 7.205, 5.057], [6.621, 4.008, 8.761], [9.574, 2.802, 12.492], [0.271, 2.355, 11.061], [3.55, 13.861, 11.9], [3.621, 13.956, 4.153], [10.543, 8.782, 7.475], [4.52, 6.963, 8.749], [2.688, 7.615, 13.345], [8.718, 11.071, 4.865], [13.256, 3.034, 14.863], [9.203, 11.482, 12.617], [0.526, 12.9, 5.018]], "Te": [[2.114, 13.163, 0.924], [0.99, 4.457, 12.289], [0.801, 2.154, 0.145], [14.371, 13.257, 1.746], [12.66, 2.174, 11.707], [2.174, 8.002, 4.42], [8.318, 7.389, 10.394], [10.49, 4.955, 13.658], [11.969, 2.105, 1.979], [0.597, 5.437, 5.831], [1.299, 3.773, 2.31], [12.39, 4.113, 3.792]]}}, "run_times": ["melt and quench on a learned NEP in LAMMPS, and an anneal on PET-MAD-S 1.6, 6 runs (100 atoms): 994 to 1,171 s each on 4 vCPUs (AMD EPYC).", "r²SCAN+rVV10 relaxation in VASP, 6 runs (100 atoms): 483 to 2,038 s each on 16 vCPUs (AMD EPYC, Intel Xeon).", "r²SCAN response to a field in VASP, 4 runs (100 atoms): 1,156 to 2,540 s each on 16 vCPUs (AMD EPYC, Intel Xeon).", "r²SCAN+rVV10 force constants in VASP, 4 runs (100 atoms): 408 to 561 s each on 16 vCPUs (Intel Xeon).", "r²SCAN+rVV10 elastic constants in VASP, 6 runs (100 atoms): 883 to 1,771 s each on 16 vCPUs (AMD EPYC, Intel Xeon).", "HSE06 levels in VASP, 4 runs (100 atoms): 169 to 260 s each on 16 vCPUs (AMD EPYC, Intel Xeon).", "r²SCAN optical spectrum in VASP, 4 runs (100 atoms): 390 to 1,005 s each on 16 vCPUs (AMD EPYC, Intel Xeon)."]}